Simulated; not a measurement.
{"formula": "V2P4S13", "space_group": "P-1", "property": "magnetic ground state among collinear orders", "method": {"name": "r²SCAN+rVV10", "program": "dft", "known_error": "On insulators without a U in our tests, it told rightly whether a magnet has a net moment or is an antiferromagnet in 124 of 135, missed measured ordered moments by 0.4 μB on average, and gave an order to 9 of 22 that really have none. Its competing phases and elements may have used one too. Put on one zero, their energies agreed within 0.13 meV per atom in nine of ten, but about one magnetic run in fifty ended in another state."}, "notes": ["The moments are spins alone, and a site's is that within a sphere whose radius is about 0.4 of its atom's shortest bond.", "A label such as V1 counts that element's sites, in the structure's order.", "Without a U, the gap in r²SCAN+rVV10 of a compound with moments on an open d shell can be several times too narrow."], "caution": "Some of these results are doubtful; see the notes after them.", "structure": {"cell": {"a": 9.112, "b": 9.717, "c": 11.637, "alpha": 72.34, "beta": 69.34, "gamma": 69.78}, "sites": [["V", "2i", 0.1021, 0.0034, 0.1122], ["V", "2i", 0.3953, 0.4976, 0.3889], ["P", "2i", 0.0027, 0.257, 0.8937], ["P", "2i", 0.2594, 0.4286, 0.2228], ["P", "2i", 0.2761, 0.0659, 0.2523], ["P", "2i", 0.3744, 0.7677, 0.4789], ["S", "2i", 0.0263, 0.1788, 0.7432], ["S", "2i", 0.0363, 0.1344, 0.2849], ["S", "2i", 0.0747, 0.5069, 0.1284], ["S", "2i", 0.1547, 0.8464, 0.9587], ["S", "2i", 0.1739, 0.3904, 0.408], ["S", "2i", 0.1962, 0.7069, 0.456], ["S", "2i", 0.2062, 0.2066, 0.9434], ["S", "2i", 0.3591, 0.999, 0.4155], ["S", "2i", 0.3679, 0.9133, 0.1431], ["S", "2i", 0.3809, 0.7335, 0.6552], ["S", "2i", 0.4006, 0.2339, 0.1472], ["S", "2i", 0.4164, 0.5551, 0.1672], ["S", "2i", 0.4126, 0.3674, 0.612]], "relaxed_in": "r²SCAN+rVV10", "starting_structure": "a measured one from the Crystallography Open Database"}, "values": {"magnetic_order": "ferrimagnetic", "kind_of_order_is_decided_in_this_method": true, "net_moment_μB_per_formula_unit": 0.0, "site_moments_μB": {"V1": 1.71, "V2": -1.7, "S1": -0.04, "S6": 0.04}, "list_of_orders": [{"order": "spins opposed in none of the V1–V1 pairs at 3.73 Å, all of the V1–V2 pairs at 5.39 Å, none of the V2–V2 pairs at 6.73 Å and none of the V1–V2 pairs at 6.95 Å", "energy_meV_per_magnetic_atom": -1.7}, {"order": "spins opposed in none of the V1–V1 pairs at 3.73 Å, all of the V1–V2 pairs at 5.39 Å, all of the V2–V2 pairs at 6.73 Å and all of the V1–V2 pairs at 6.95 Å", "energy_meV_per_magnetic_atom": -1.6}, {"order": "spins opposed in none of the V1–V1 pairs at 3.73 Å, all of the V1–V2 pairs at 5.39 Å, all of the V2–V2 pairs at 6.73 Å and none of the V1–V2 pairs at 6.95 Å", "energy_meV_per_magnetic_atom": -1.1}, {"order": "the ground state's order (spins opposed in none of the V1–V1 pairs at 3.73 Å, all of the V1–V2 pairs at 5.39 Å, none of the V2–V2 pairs at 6.73 Å and all of the V1–V2 pairs at 6.95 Å)", "energy_meV_per_magnetic_atom": -1.0}, {"order": "parallel spins", "energy_meV_per_magnetic_atom": 0}, {"order": "spins opposed in all of the V1–V1 pairs at 3.73 Å, all of the V1–V2 pairs at 5.39 Å, none of the V2–V2 pairs at 6.73 Å and none of the V1–V2 pairs at 6.95 Å", "energy_meV_per_magnetic_atom": 5.0}]}, "ground_state": {"method": "r²SCAN+rVV10", "program": "dft", "energy_above_hull_meV_per_atom": 0}, "notes_on_the_results": {"notes": ["By their coarse meshes of k-points, the list's energies can be several meV off.", "Its opposed V moments are equal, as in an antiferromagnet, and it counts as ferrimagnetic only because no symmetry relates their sites. Spins are parallel out to 3.73 Å, and opposed in all of the V1–V2 pairs at 5.39 Å and in none of the V2–V2 pairs at 6.73 Å.", "No state is clearly lower than this one, of those found from 35 collinear starts. The list's distances and energies, per V, are from rougher runs with fewer k-points, on the structure relaxed from parallel spins. With the full k-points, and relaxed only where that promised a gain, this state lies 1.0 meV per V below parallel spins. Relaxing this order promised next to no gain, so its structure is the one to which the parallel start relaxed. The list leaves out further states, from +0.1 up."]}}